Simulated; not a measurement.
{"property": "adsorption energy", "adsorbate": "BF3", "adsorbate_name": "boron trifluoride", "adsorbate_formula": "BF3", "surface": "bare Ir(111)", "series": ["Adsorption of compounds of B on bare Ir(111), changing the ligands", "Adsorption of the compounds MF3 on bare Ir(111), changing the central atom M", "Adsorption of BF3 on the close-packed faces of bare metals, changing the metal"], "definition": "The energy of the slab with one adsorbate, less those of the relaxed clean slab and the free adsorbate, so that a negative one means binding. It has no zero-point, thermal or spin–orbit term.", "method": "Plane-wave PAW DFT, with a dipole correction and Gaussian smearing of 0.2 eV, extrapolated to none. r²SCAN+rVV10 relaxed the slabs at a cutoff of 570 eV with a shifted 2×2 mesh, and their energies are single points with a shifted 3×3 mesh. rev-vdW-DF2 and vdW-DF2 each relaxed the lowest structure and its references again, with no search of its own (so a looser form may be lower in it) and with the slab scaled to its own lattice, at 510 eV (570 for vdW-DF2). The free adsorbate is in a box, at Γ with 0.01 eV of smearing. The DFT code's cutoffs are the middle of a smooth edge, and its single points have its search for lower electronic states. The slab's runs have no spin.", "slab": "The slab was cut from the bulk crystal, with 4 atomic layers. The lowest 2 are held at the bulk's places. Its cell has 64 Ir, and one adsorbate on one side, which is 0.98 per nm².", "search": "The learned potential PET-MAD with D3 and another learned potential proposed poses from 208 starts and 48 further moves. DFT took a few steps in 9 trials, and went on to relax 3. The search was for the whole molecule, and didn't look for its reactions, whose products may lie much lower. Starts were put in contact, so a barrier may lie between the gas and a structure here.", "known_errors": "Against 16 measured energies of NH₃ and small organic molecules on Cu, Ag, Au and Pt, r²SCAN+rVV10 failed our check. It missed them by 0.22 eV on average (31% of their mean), always binding too strongly, and changes between like cases by 0.22 eV (42%). The other methods' errors in the energies were 11% in rev-vdW-DF2, 34% in vdW-DF2 and 55% in RPBE (4 cases). None of those adsorbates had B or F. Against the RPA on its own structures, on Cu, Ru, Mo and TiN, r²SCAN+rVV10 bound molecules more strongly by 0.42 eV on average (44%, in 38 cases), and atoms and radicals by 0.45 eV (12%, in 17). rev-vdW-DF2 did so by 21% and 13%. In 70 random cases, two searches that were at least as thorough as this one differed by over 0.05 eV in five (by up to 1.2 eV, or about 50%), and in a sixth only one of them found a minimum with the molecule whole. So a lower structure is missed in a few per cent or more. In 25 cases, 1.3 to 2 times the area moved the energy by 0.02 eV on average (1%), and 0.19 at most. On ten metallic faces two more held layers moved CO's and O's energies by 0.06 eV on average (2%), and by 0.13 at most. ", "adsorption_energy_eV": {"r²SCAN+rVV10": -0.33, "rev-vdW-DF2": -0.2, "vdW-DF2": -0.21}, "agreement": "The 3 functionals agree on the sign. They span 0.13 eV, or 39% of r²SCAN+rVV10's value.", "in_r²SCAN+rVV10": {"geometry": {"about": "A bond here is a distance within 0.4 Å of the sum of two covalent radii, or 0.3 Å with H.", "binding": "No atom of it is within bonding distance of the surface, and it has no ordinary hydrogen bond.", "pair_that_comes_nearest_to_a_bond_ang": {"adsorbate F to surface Ir": 3.2}, "height_of_its_lowest_B_over_the_outermost_Ir_ang": 3.17, "its_most_changed_bonds_free_and_adsorbed_ang": {"B–F": [[1.311, 1.315], [1.311, 1.315], [1.311, 1.315]]}, "largest_move_in_the_slab_but_for_H_ang": {"Ir": 0.0}, "shortest_distance_to_its_periodic_images_ang": 8.57}, "parts_of_the_energy_eV": {"straining_the_slab": 0.0, "straining_the_adsorbate": 0.01, "joining_the_two_in_those_shapes": -0.34}, "rVV10's_term_within_the_whole_eV": -0.21, "bader_charges_e": {"net_on_the_adsorbate's_atoms": -0.06}, "dipole_of_the_free_adsorbate_debye": 0.0, "work_function_clean_and_covered_eV": [5.63, 5.55], "d_band_centre_of_the_clean_site_from_the_fermi_level_eV": {"Ir": -2.32}, "vibrations": {"about": "Harmonic and unscaled. The slab is fixed. Modes against the surface are rough, and those under 100 cm⁻¹ aren't listed.", "free_per_cm": [1465, 1461, 886, 684, 477, 476], "adsorbed_per_cm": [1428, 1428, 872, 625, 468, 467], "change_of_zero_point_energy_on_adsorption_eV": 0.01}, "structure": {"about": "In Å, from the slab's nearest atom, with z along the outward normal.", "cell_ang": [[10.844, 0.0, 0.0], [-5.422, 9.391, 0.0], [0.0, 0.0, 24.0]], "adsorbate": ["B -1.35 -0.78 3.17", "F -2.49 -0.12 3.20", "F -0.22 -0.12 3.19", "F -1.35 -2.09 3.20"], "nearest_atoms_of_the_slab": ["Ir 0.00 0.00 0.00", "Ir -2.72 0.00 0.00", "Ir -1.36 -2.35 0.00", "Ir -1.36 2.35 0.00", "Ir 1.35 -2.35 0.00", "Ir -4.07 -2.35 0.00", "Ir 1.35 2.35 0.00", "Ir 2.71 0.00 0.00", "Ir 0.00 -4.70 0.00", "Ir -4.07 2.35 0.00"]}}, "as_the_other_functionals_relaxed_it": {"rev-vdW-DF2": {"lattice_longer_by_percent": 0.6, "distance_from_its_F_to_Ir_ang": 3.42}, "vdW-DF2": {"lattice_longer_by_percent": 4.0, "distance_from_its_F_to_Ir_ang": 3.56}}, "orbital_levels_from_the_vacuum_eV": {"about": "An empty level within 1.2 eV of the vacuum is left out.", "r²SCAN+rVV10": {"free_adsorbate": {"highest_filled": -10.54}}}, "runs_below": "They are those on the slab with its adsorbate, and any that ran out of memory. The references' had like inputs, and are left out with their warnings. The first steps were stopped after six on purpose, which the DFT code can call a failure.", "run_times": ["relaxations with a learned potential, and not DFT (68 atoms): 17 s on one shared H100.", "search for poses with the learned potential PET-MAD-S 1.6.0 and D3 (68 atoms): 852 s on 16 vCPUs (AMD EPYC).", "r²SCAN+rVV10 first steps from several poses in the DFT code, 3 runs (68 atoms): 147 to 932 s each on 8 vCPUs (AMD EPYC).", "r²SCAN+rVV10 relaxation, 3 runs (68 atoms): 117 to 228 s each on 8 vCPUs (AMD EPYC).", "r²SCAN+rVV10 forces at displaced structures, for vibrations, in the DFT code (68 atoms): 2,289 s on 8 vCPUs (Intel Xeon).", "r²SCAN+rVV10 single point (68 atoms): 1,271 s on 8 vCPUs (Intel Xeon).", "rev-vdW-DF2 relaxation (68 atoms): 133 s on 8 vCPUs (AMD EPYC).", "rev-vdW-DF2 single point (68 atoms): 93 s on 8 vCPUs (AMD EPYC).", "vdW-DF2 relaxation (68 atoms): 571 s on 8 vCPUs (Intel Xeon).", "vdW-DF2 single point (68 atoms): 108 s on 8 vCPUs (Intel Xeon)."]}